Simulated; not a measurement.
{"fragment": "CHCHCHCC", "formula": "C5H3", "face": "CoSi₂(111)", "about": "Part of a network of reactions for the thermal atomic layer deposition of CoSi2 on itself. The slab was cut from the crystal at rev-vdW-DF2's lattice (a = 5.349 Å), and is 10.7 Å thick, with its lowest 50% of atoms held and Si outermost. In rev-vdW-DF2 it had the lowest surface energy of 18 endings of 9 low-index faces that aren't polar, each in its smallest cell, at chemical potentials midway between those of the film's equilibria with its two neighbouring solids. In rev-vdW-DF2's tests of this slab with Cl, CO and an adatom, a finer k-mesh than the energies' moved an energy of adsorption by up to 0.02 eV (1.6%), a wider cell (where the site was the same) by 0.01 eV (1.2%), and more held layers by 0.09 eV (7.5%), where the percentages are of those energies' mean size.", "method": "Plane-wave PAW DFT. rev-vdW-DF2 made the structures and vibrations, from starts that learned potentials proposed, and r²SCAN+rVV10, optB88-vdW and RPBE are single points on those structures. optB88-vdW is close kin to rev-vdW-DF2, so their agreement shows little, and RPBE has no dispersion, so it binds large fragments too weakly. A star marks what is adsorbed. Each fragment is alone in its cell on a clean face, where a film that grows is crowded and rough. Energies are electronic, with no zero-point energy unless they say so. The slab is Co36Si72, with its lowest 54 atoms held, in a cell of 1.12 nm² by 27.5 Å, with a dipole correction. Its k-mesh is 2×2 shifted for structures and 3×3 shifted for energies, which are extrapolated from a Gaussian smearing of 0.2 eV. Each energy had a search for lower electronic states. rev-vdW-DF2's also tested for a magnet, and the other methods have spin only where it found one. Free molecules and solids were relaxed in rev-vdW-DF2 too, in cells and meshes of their own, and each method has one cutoff for them and the slab. Atoms count as bonded within 1.22 times the sum of their covalent radii plus 0.1 Å, and hollows of different stacking aren't told apart. Wavenumbers are with the slab held still, so by the reduced mass the stretch of a bond to one of its atoms is too low, by up to about half where that atom is much the lighter.", "search": "The learned potential PET-MAD relaxed 112 starts, which were made by docking it at random sites. It then tried 96 changes to the lowest. Another learned potential relaxed 144 more starts. DFT relaxed 5 of the proposed structures.", "known_errors": ["Against 9 binding energies of H, O and small molecules on Ru, Rh and Ir, derived from measurements, the mean absolute error was 0.33 eV (29% of the mean size) in rev-vdW-DF2, 0.49 (43%) in r²SCAN+rVV10, 0.33 (29%) in optB88-vdW and 0.29 (25%) in RPBE. In rev-vdW-DF2, all of them were too strong. RPBE's error is mostly that of NH₃ and two alkanes, which it binds too weakly or not at all. In rev-vdW-DF2, 7 differences between them of over 0.2 eV (0.61 on average) were 25% off, and 100% had the right sign. So rev-vdW-DF2 missed our pass mark (0.2 eV and 25%, with differences under 50% off and 85% right in sign). Trends between faces are barely tested. No measured case had a halogen, a precursor or a large ligand, or was on Mo or a compound.", "A random 75 early fragments were searched again, about three times as hard and from another seed. In rev-vdW-DF2 that found a state over 0.1 eV lower (3% of a mean formation energy) in 6 of them, by at most 0.8 eV. The larger ones among them had had about 50 to 65 starts on PET-MAD, where later ones have 112."], "first_starts_that_became_something_else_on_PET-MAD": {"cyclo[CCCHCHCH]*": 3, "cyclo[CH(CC)CHCH]*": 1, "CHCCHCC* + H*": 1}, "formation_energy_eV": {"reaction": "5 CH4(g) → CHCHCHCC* + 8.5 H2(g)", "rev-vdW-DF2": 6.74, "r²SCAN+rVV10": 7.34, "optB88-vdW": 6.73, "RPBE": 8.18, "range": "1.45 eV, 20% of their mean size (0.61 eV without RPBE)", "signs": "agree"}, "in_rev-vdW-DF2": {"bonded": "C to 1 Co and 1 Si (×3)", "bonds_to_the_slab_Å": {"C1–Si(s)": [1.8], "C1–Co(s)": [1.94], "C2–Si(s)": [1.94], "C2–Co(s)": [2.16], "C7–Si(s)": [1.9], "C7–Co(s)": [2.08]}, "own_bonds_Å": {"C1–C2": 1.35, "C2–C3": 1.45, "C3–H4": 1.09, "C3–C5": 1.37, "C5–H6": 1.1, "C5–C7": 1.46, "C7–H8": 1.1}, "bader_charge_e": -2.27, "bader_charges_e": {"C1": -0.95, "C2": -0.6, "C3": -0.01, "H4": 0.04, "C5": -0.0, "H6": 0.03, "C7": -0.8, "H8": 0.03}, "work_function_eV": {"clean": 5.15, "with_it": 4.71}, "d_band_centre_of_the_bonded_atoms_when_clean_eV": -1.26, "largest_move_of_a_slab_atom_Å": 0.23, "wavenumbers_cm-1": "133 198 266 287 349 375 403 444 560 593 736 756 815 913 938 1069 1204 1246 1364 1457 1505 2939 3011 3056", "poses_and_their_eV_above_it_on_the_structures_mesh": [["C to 1 Co and 1 Si (×3)", 0.0], ["C to 2 Co and 2 Si; C to 1 Co and 1 Si; C to 1 Si", 0.06], ["C to 1 Co and 1 Si (×2); C to 1 Co", 0.19], ["C to 1 Co and 2 Si; C to 1 Co and 1 Si (×2)", 0.22], ["C to 1 Co and 1 Si (×2); C to 1 Si", 0.51]], "structure_Å": "C1 0.00 0.00 1.14; C2 -0.45 -1.25 1.38; C3 -0.15 -2.21 2.43; H4 0.28 -1.78 3.34; C5 -0.41 -3.55 2.41; H6 -0.20 -4.06 3.36; C7 -0.87 -4.45 1.37; H8 -1.37 -5.33 1.82; Co(s) 0.34 -0.83 -0.58; Si(s) 0.31 1.51 0.20; Si(s) -1.72 -1.84 0.03; Co(s) -1.64 -4.01 -0.52; Si(s) 0.34 -5.14 0.09"}, "run_times": ["a search for a fragment's poses with the learned potential PET-MAD (116 atoms): 1,349 s on 16 vCPUs (AMD EPYC).", "relaxations with a learned potential, and not DFT (116 atoms): 22 s on one shared H100.", "rev-vdW-DF2 relaxation of a slab, 6 runs (108 to 116 atoms): 32 to 186 s each on 16 vCPUs (AMD EPYC).", "rev-vdW-DF2 single point on a slab, with a search for lower electronic states, 4 runs (108 to 116 atoms): 19 to 350 s each on 16 vCPUs (AMD EPYC).", "r²SCAN+rVV10 single point on a slab, with a search for lower electronic states, 2 runs (108 to 116 atoms): 115 to 223 s each on 16 vCPUs (AMD EPYC).", "optB88-vdW single point on a slab, with a search for lower electronic states, 2 runs (108 to 116 atoms): 45 to 87 s each on 16 vCPUs (AMD EPYC).", "RPBE single point on a slab, with a search for lower electronic states, 2 runs (108 to 116 atoms): 34 to 56 s each on 16 vCPUs (AMD EPYC).", "rev-vdW-DF2 force constants of an adsorbate by finite differences in the DFT code, 2 runs (116 atoms): 460 to 489 s each on 16 vCPUs (AMD EPYC)."]}